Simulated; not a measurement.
{"formula": "CaV2O6", "space_group": "C2/m", "property": "relaxed structure and ground state", "method": {"name": "SCAN", "program": "VASP 6.6.1", "in_general": "The crystal is relaxed with density functional theory in VASP, a plane-wave PAW code, using SCAN, a meta-GGA functional, with spin. DFT starts from a learned potential's guess (PET-MAD or PET-OMat) where that lies near the starting structure, and from the starting structure too where the guess goes far. A few collinear magnetic orders are tried wherever a moment survives, and the relaxation keeps the starting symmetry unless such an order lowers it. All this is at 0 K, for perfectly ordered crystals, without zero-point energy, spin–orbit coupling, a Hubbard U or long-range dispersion forces. VASP gives the energies, forces and stresses, and our own optimiser moves the atoms and the cell, with the stress corrected for the finite cutoff."}, "values": {"volume_Å3_per_atom": 13.91, "density_g_per_cm3": 3.16, "formation_energy_eV_per_atom": -2.851, "band_gap_eV": 3.2, "least_direct_gap_eV": 3.23, "magnetic_order": "none"}, "structure": {"cell": {"a": 9.993, "b": 3.631, "c": 7.11, "beta": 103.84}, "sites": [["Ca", "2a", 0, 0, 0], ["V", "4i", 0.2339, 0, 0.6704], ["O", "4i", 0.0854, 0, 0.7245], ["O", "4i", 0.2479, 0, 0.3967], ["O", "4i", 0.3579, 0, 0.8759]], "relaxed_in": "SCAN", "starting_structure": "a calculated one from the Materials Project", "before_relaxation": {"space_group": "C2/m", "cell": {"a": 10.053, "b": 3.643, "c": 7.138, "beta": 104.05}, "sites": [["Ca", "2a", 0, 0, 0], ["V", "4i", 0.2327, 0, 0.6695], ["O", "4i", 0.0832, 0, 0.723], ["O", "4i", 0.2498, 0, 0.3978], ["O", "4i", 0.3567, 0, 0.8769]]}}, "notes_on_the_results": {"notes": ["Relaxed CaV₂O₆: space group C2/m, 9 atoms in the primitive cell, 13.91 Å³ per atom, 3.16 g/cm³", "Neighbours: Ca has 6 O (2 at 2.32 and 4 at 2.34 Å) [CaO₆ octahedron, angles 78 to 102°]. V has 5 O (2 at 1.62 to 1.67 and 3 at 1.90 to 1.98 Å, the nearest two 109° apart). O1 has 1 V at 1.62 Å and 1 Ca at 2.32 Å. O2 has 3 V (2 at 1.90 and 1 at 1.98 Å). O3 has 1 V at 1.67 Å and 2 Ca at 2.34 Å. The shortest V–V distance is 3.10 Å, Ca–V 3.59 Å and Ca–Ca 3.63 Å.", "DFT ends in this structure both from the starting structure and from a learned potential's guess.", "Formation energy: −2.851 eV per atom, from fcc Ca (space group Fm-3m), bcc V (space group Im-3m, ferromagnetic in SCAN, unlike the real metal) and O₂ molecules.", "Magnetism: no moments survive from a start with parallel spins.", "Band gap (SCAN): 3.20 eV, indirect, from the zone-boundary point k = (1, 0, 0) to the zone-boundary point k = (0.5, 0.5, 0). The least direct gap is 3.23 eV, at the zone-boundary point k = (1, 0, 0). Here k is in the reciprocal axes of the conventional cell."]}, "run_times": {"this_calculation": ["VASP, SCAN single point, 3 runs (9 atoms): from 5.2 min (192 k-points) to 8.0 min (45 k-points, spin-polarised, light settings) on 4 vCPUs (AMD EPYC), summing to 21 min.", "The learned potential PET-OMat, finite-difference Hessian to precondition DFT's relaxation, 3 runs (9 atoms): 9 to 10 s each on 4 vCPUs, summing to 28 s.", "VASP, SCAN relaxation, 3 runs (9 atoms): from 5.5 min (30 k-points, 4 steps) to 16 min (36 k-points, 8 steps) on 16 vCPUs (AMD EPYC), summing to 29 min.", "VASP, SCAN single point with band energies (9 atoms, 100 k-points, bands at 167 k-points): 6.5 min on 16 vCPUs (AMD EPYC).", "Together these used 11 vCPU-hours."]}}